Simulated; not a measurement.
{"formula": "Zr5CoSb3", "space_group": "P6_3/mcm", "property": "magnetic moments under pressure", "method": {"name": "r²SCAN, from cells of slightly less and more volume with the shape and atoms relaxed, at 0 K", "program": "dft", "known_error": "In our tests of r²SCAN on three strongly magnetic metals, the net moment's fall with pressure was within 12% of the measured one in two of them, but three times too small in YFe₂, and in 29 crystals whose d ln m/d ln V was 1 or more, another meta-GGA found no magnetic order in half, and typically differed by a factor of two in the rest."}, "notes": ["The values leave out spin–orbit coupling.", "The remaining notes are on the crystal's structure and ground state.", "r²SCAN puts the magnetic metals Cr, Fe and Co too low in energy beside many of their compounds, so one that has been made can seem unstable, most of all where that element is among its competing phases.", "r²SCAN can give a metal moments that are too large, or that the real one lacks, and can choose the wrong order."], "structure": {"cell": {"a": 8.632, "c": 5.774}, "sites": [["Zr", "4d", "1/3", "2/3", 0], ["Zr", "6g", 0.2537, 0, 0.25], ["Co", "2b", 0, 0, 0], ["Sb", "6g", 0.6097, 0, 0.25]], "relaxed_in": "r²SCAN", "starting_structure": "a calculated one from the Materials Project"}, "values": {"log_moment_slope_with_log_volume": 1.4, "hydrostatic_bulk_modulus_GPa": 122}, "ground_state": {"method": "r²SCAN", "program": "dft", "energy_above_hull_meV_per_atom": 17, "magnetic_order": "antiferromagnetic"}, "notes_on_the_results": {"notes": ["With 2% less and more volume (steps of 0.02 in ln V), and the shape and atoms relaxed, in the same magnetic order, the pressure changes by +2.55 and −2.33 GPa, which is a bulk modulus of 122 GPa. Each 1% of volume changes a by 0.33% and c by 0.35%.", "The integral of the spin density's size, which is 0.24 μB per atom, changes by −2.93% when squeezed and by +2.66% when stretched, so d ln m/d ln V is 1.40."]}, "run_times": {"this_property": ["r²SCAN relaxation in a fixed cell, 5 runs (18 atoms, 324 k-points, spin-polarised): from 32 s (1 step) to 86 s (3 steps) on 16 vCPUs (AMD EPYC), summing to 5.3 min."]}}